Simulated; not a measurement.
{"formula": "NbRh6Zn5", "space_group": "Cmmm", "property": "Bader charges", "method": {"name": "r²SCAN, with Bader's analysis of the density", "program": "our DFT code", "known_error": "In our tests on over 100 crystals, our DFT code's and VASP's mean charges of an element differed by 0.01 e in the median, and by about 0.3 e at most, in perchlorates, where our DFT code's match a calculation with all the electrons."}, "notes": ["Sites are numbered by element in the order of the structure's list, and are given only where an element's atoms differ by 0.05 e or more.", "A Bader charge is not an oxidation state: in a salt it's usually smaller, and in an alloy it also counts how the atoms share the space.", "Our own script averages the atoms' charges, and gives any maximum of the density on a bond between two like atoms of a non-metal or metalloid to those atoms.", "Electrons between the atoms, as in an electride, count as an atom's unless the density has a maximum there."], "values": {"mean_charges_e": {"Nb": 1.51, "Rh": -0.6, "Zn": 0.42}, "charges_of_unlike_sites_e": {"Rh1": -0.65, "Rh2": -0.58}, "mean_basin_volumes_Å3": {"Nb": 11.8, "Rh": 16.5, "Zn": 10.7}}, "structure": {"cell": {"a": 4.274, "b": 12.727, "c": 6.047}, "sites": [["Nb", "2a", 0, 0, 0], ["Rh", "4l", 0, 0.5, 0.2536], ["Rh", "8n", 0, 0.1667, 0.2514], ["Zn", "2d", 0, 0, 0.5], ["Zn", "4i", 0, 0.3323, 0], ["Zn", "4j", 0, 0.3336, 0.5]], "relaxed_in": "r²SCAN", "starting_structure": "a calculated one from the Alexandria database"}, "ground_state": {"method": "r²SCAN", "program": "our DFT code", "energy_above_hull_meV_per_atom": 0, "magnetic_order": "none"}, "run_times": {"this_property": ["Our DFT code, r²SCAN single point with Bader charges (12 atoms, 540 k-points): 62 s on 4 vCPUs (AMD EPYC)."]}}